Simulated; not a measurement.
{"formula": "Ba2Pt8Ge", "space_group": "Amm2", "property": "electric field gradients and quadrupole couplings", "method": {"name": "r²SCAN", "program": "dft", "known_error": "These runs use's own PAW data, which differ from the ground state's."}, "notes": ["The gradients are for atoms at rest. Vzz is the tensor's principal value of largest size. A coupling is the size of eQVzz/h, for the isotope's tabulated quadrupole moment Q (Stone, IAEA, INDC(NDS)-0833, 2021). A site's number counts its element's sites in the structure's order.", "Spin–orbit coupling is left out, which can move the gradients at and beside Pt. In our tests it moved some heavy elements' by next to nothing, and Bi's in Bi₂Se₃ by over half."], "caution": "Some of these results are doubtful; see the notes after them.", "values": {"sites": {"Ba": {"Vzz_1e21_V_per_m2": 5.37, "asymmetry": 0.38, "isotope": "137Ba", "quadrupole_coupling_size_MHz": 30.6, "highest_NQR_line_MHz": 15.7}, "Pt1": {"Vzz_1e21_V_per_m2": -12.5, "asymmetry": 0.44, "Vzz_axis": "along a"}, "Pt2": {"Vzz_1e21_V_per_m2": -23.2, "asymmetry": 0.47, "Vzz_axis": "along c (towards a neighbouring Ge)"}, "Pt3": {"Vzz_1e21_V_per_m2": -21.9, "asymmetry": 0.31, "Vzz_axis": "along a"}, "Pt4": {"Vzz_1e21_V_per_m2": -12.9, "asymmetry": 0.82, "Vzz_axis": "along b"}, "Pt5": {"Vzz_1e21_V_per_m2": -17.8, "asymmetry": 0.99}, "Ge": {"Vzz_1e21_V_per_m2": -7.17, "asymmetry": 0.51, "isotope": "73Ge", "quadrupole_coupling_size_MHz": 34.0, "highest_NQR_line_MHz": 5.54}}}, "structure": {"cell": {"a": 4.236, "b": 18.328, "c": 5.621}, "sites": [["Ba", "4d", 0, 0.1219, 0], ["Pt", "2a", 0, 0, 0.4955], ["Pt", "2b", 0.5, 0, 0.1563], ["Pt", "4d", 0, 0.2014, 0.4984], ["Pt", "4e", 0.5, 0.1128, 0.497], ["Pt", "4e", 0.5, 0.2495, 0.7473], ["Ge", "2b", 0.5, 0, 0.729]], "relaxed_in": "r²SCAN", "starting_structure": "a guess, made by putting other elements into another crystal's structure, and relaxing or resizing it with learned potentials"}, "ground_state": {"method": "r²SCAN", "program": "dft", "energy_above_hull_meV_per_atom": 0, "magnetic_order": "none"}, "notes_on_the_results": {"notes": ["By Löwdin's projections in the DFT code, Pt2's d orbitals hold 9.11 electrons, and dxy + dx²−y² − (dxz + dyz)/2 − dz² is +0.19, with z along the axis of Vzz; Pt3's d orbitals hold 8.98 electrons, and dxy + dx²−y² − (dxz + dyz)/2 − dz² is +0.24, with z along the axis of Vzz; Pt5's d orbitals hold 8.97 electrons, and dxy + dx²−y² − (dxz + dyz)/2 − dz² is +0.15, with z along the axis of Vzz. These counts move charge from anions to cations, so they compare only between sites with like neighbours, and to about 0.03 electron. A positive imbalance makes Vzz more positive, but uneven p orbitals, which aren't counted, often outweigh it.", "The gradient at Pt1, Pt2, Pt3, Pt4 and Pt5 is what is left of large parts that cancel.", "At Ba and Ge, a coarser mesh of k-points may change the gradient by up to a quarter, or by 0.04 × 10²¹ V/m² where it is small.", "We haven't compared a gradient at Pt1, Pt2, Pt3, Pt4 and Pt5 with measurement, so the known error doesn't cover it.", "Where the asymmetry is near 1, Vzz's sign and axis say little."]}, "run_times": {"this_property": ["r²SCAN single point with electric field gradients (11 atoms, 936 k-points): 2.1 min on 4 vCPUs (Intel Xeon).", "r²SCAN single point with electric field gradients on a coarser k-mesh as a check (11 atoms, 432 k-points): 1.8 min on 4 vCPUs (Intel Xeon).", "r²SCAN single point (11 atoms, 432 k-points): 73 s on 4 vCPUs (AMD EPYC).", "Together these used 21 vCPU-minutes."]}}